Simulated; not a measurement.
{"formula": "Hf4C2SbAs", "space_group": "P-6m2", "property": "plasma frequency and Fermi velocity", "method": {"name": "r²SCAN", "program": "The DFT code and BoltzTraP2 26.3.1", "known_error": "In our tests on 28 metals, its plasma frequencies missed the measured ones by 13% in the median and were mostly too high, most of all in the magnets Fe and FeSn, at 1.7 and 2.6 times the measured."}, "notes": ["BoltzTraP2 interpolated the bands from 300 irreducible k-points. The sums over the Fermi surface are at 300 K, without spin–orbit coupling. The plasma frequency is Drude's, unscreened. All electrons are taken to have one mean free path λ, which isn't calculated. Correlations that make electrons heavier are left out."], "structure": {"cell": {"a": 3.423, "c": 13.058}, "sites": [["Hf", "2g", 0, 0, 0.3574], ["Hf", "2h", "1/3", "2/3", 0.1714], ["C", "2i", "2/3", "1/3", 0.2631], ["Sb", "1a", 0, 0, 0], ["As", "1d", "1/3", "2/3", 0.5]], "relaxed_in": "r²SCAN", "starting_structure": "a calculated one from the Open Quantum Materials Database"}, "values": {"plasma_frequency_eV": 3.81, "rms_fermi_velocity_1e5_m_per_s": 4.01, "resistivity_times_mean_free_path_1e-16_ohm_m2": 15.0, "lowest_plasma_frequency_eV": 1.98, "highest_plasma_frequency_eV": 4.45, "resistivity_times_mean_free_path_along_best_axis_1e-16_ohm_m2": 11.4, "resistivity_times_mean_free_path_along_worst_axis_1e-16_ohm_m2": 40.9}, "ground_state": {"method": "r²SCAN", "program": "dft", "energy_above_hull_meV_per_atom": 38, "magnetic_order": "none"}, "notes_on_the_results": {"notes": ["The plasma frequency is 4.45 eV in the ab plane and 1.98 along c, with a root mean square of 3.81. On their own k-mesh, these sums have 0.57 states per eV and atom at the Fermi level.", "The resistivity times λ is 11.4 × 10⁻¹⁶ Ω m² in the ab plane and 40.9 along c, with a harmonic mean of 15.0."]}, "run_times": {"this_property": ["r²SCAN single point with band energies, 2 runs (8 atoms, 432 k-points): 22 s (bands at 72 k-points) and 29 s (bands at 120 k-points) on 4 vCPUs (AMD EPYC).", "r²SCAN single point with band energies, 3 runs (8 atoms, 432 k-points): from 14 s (bands at 300 k-points) to 21 s (bands at 320 k-points) on 16 vCPUs (AMD EPYC), summing to 54 s.", "BoltzTraP2, band interpolation and Boltzmann transport, 3 runs (8 atoms, 7 bands): from 5 s (72 irreducible k-points) to 11 s (300 irreducible k-points) on 4 vCPUs (AMD EPYC), summing to 23 s.", "Together these used 19 vCPU-minutes."]}}